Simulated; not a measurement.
{"material": "amorphous SiO₂/largely crystalline HfO₂ with an oxide layer of 50% Sc and 50% Zr", "family": "dipole layers between amorphous silica and largely crystalline hafnia", "design": {"dopant": "Sc", "codopant": "Zr", "share": 50}, "added_cations_1e14_per_cm2": {"Sc": 3.63, "Zr": 3.63}, "method": "Learned potentials made this structure. NEP89 quenched the two films, and PET-MAD relaxed them, and then, with every mass set to 25 u, melted the middle of the stack at 5000 K, held it at 3200 K for 4.5 ps, cooled it to 1400 K in 9 ps and then to 100 K, and relaxed it. r²SCAN at 500 eV (PAW, Γ point, dipole correction) then relaxed it for up to 12 steps, towards 0.12 eV/Å. Atoms tagged 0 stayed where the potentials put them, and those tagged 2 moved as one body. The undoped stacks' and crystalline oxides' values were calculated beforehand in the DFT code, with the same PAW files. A threshold shift is the vacuum step of a blank, which is the same stack with a layer of HfO₂, less this stack's.", "check_against_measurements": "This method missed its check: for six elements, differences between mean shifts were 0.32 V off, where 0.25 was allowed and predicting no change gives 0.44. That supports a large change's direction, and not its size. The other quantities are unchecked. Measured with Sc alone, in other stacks: −0.05 V for a whole film of its oxide, with fixed charge taken out (Adachi et al., ECS Transactions 11(4), 157, 2007). No measured shift was compared for Zr.", "limits": "There is no silicon channel, gate metal or fixed charge, and the layer was put at the interface by hand. The potentials have no explicit long-range electrostatics. PET-MAD's energies favour large dipoles more than r²SCAN's do, so it probably exaggerates differences between layers. The slab's free faces can set its gap. The melt's height is fixed by an assumed volume for each oxide, which the added thickness mostly repeats.", "note": "This is one small glass. Its step scatters from glass to glass by 0.6 to 1.2 V, depending on the layer, so only the mean of many is a prediction. A state's shares are as the DFT code divides it among the atoms, and another division would give other shares.", "zero_of_the_shifts": "The blank only adds HfO₂ to HfO₂, which should shift nothing, yet its vacuum step lies 0.26 ± 0.05 V from that of the stack with no layer, for an unknown cause. So the zero of these shifts is unsure by about that much, and those from the blank were mostly more negative than the measured ones. This layer's mean shift is negative from the blank and positive from the stack with no layer, so the calculation doesn't show which way it moves a threshold.", "threshold_shift_of_all_cells_V": {"mean": -0.01, "standard_error": 0.059, "cells": 127, "mean_from_the_stack_with_no_layer": 0.251}, "r2SCAN": {"vacuum_step_hafnia_less_silica_eV": -0.751, "slab_gap_eV": 3.862, "highest_filled_state_shares": {"O": 0.94, "Si": 0.0, "Hf": 0.06, "Sc": 0.0, "Zr": 0.0}, "lowest_empty_state_shares": {"O": 0.52, "Si": 0.36, "Hf": 0.01, "Sc": 0.06, "Zr": 0.05}, "threshold_shift_V": -0.352, "largest_force_left_eV_per_angstrom": 0.165, "dopants": {"Sc": {"effective_coordination_number": 5.12, "oxygen_bond_angstrom": 2.09, "share_of_its_oxygens_on_Si": 0.4, "share_of_its_oxygens_on_Hf": 0.55}, "Zr": {"effective_coordination_number": 4.56, "oxygen_bond_angstrom": 2.03, "share_of_its_oxygens_on_Si": 0.53, "share_of_its_oxygens_on_Hf": 0.37}}, "Si_O_Si_bridges": 39, "oxygens_on_one_Si": 17, "O_O_bonds": 0}, "structure_from_the_learned_potentials": {"cell_angstrom": [10.5, 10.5, 29.0], "elements": "O Si O Si O O Si Si O Si O Si O O O O Si O O O O Si Si O O O Si O O O O O Si O O O O Si O O O O Si O O Si Si Si O O O Si O O Si O O O O O O Si Si O O O O O Si Si Si Si O O O O O Hf O Hf O Hf O O O O Hf O O O Hf O O O Hf Hf O O O O O Hf O O O Hf O O O O O Hf Hf Hf Hf Hf Hf O O Hf O O O O Hf Hf O Hf O O Hf O Hf O O O O Hf Hf Hf O O O O O Sc Zr Sc Zr O O O O O O Zr O Zr O Sc O O O O O Sc", "tags": "1100011110000011101010000110011010101000100101000000110010011111111111001212111211112212122112111112212212221221121221222122121222221111221212111111111111111111111111", "positions_angstrom": [[0.194, 6.878, 14.584], [5.835, 2.599, 10.764], [5.775, 4.204, 5.565], [0.482, 7.724, 6.208], [7.397, 4.171, 7.575], [2.603, 3.737, 10.004], [5.385, 10.266, 10.896], [7.744, 2.167, 13.128], [5.032, 3.983, 10.643], [7.151, 4.893, 6.128], [1.87, 5.605, 8.444], [2.647, 4.184, 8.454], [4.549, 8.046, 6.466], [10.038, 4.964, 7.44], [6.996, 2.551, 9.653], [7.534, 5.287, 10.339], [6.547, 6.51, 9.833], [0.224, 9.252, 5.664], [7.709, 7.641, 9.642], [6.677, 8.81, 7.579], [4.058, 9.374, 10.478], [1.114, 0.074, 6.116], [10.056, 5.0, 5.808], [2.691, 8.866, 8.369], [0.391, 0.531, 7.485], [3.518, 0.453, 14.479], [3.53, 4.193, 11.259], [0.072, 7.45, 7.784], [1.223, 1.496, 5.335], [10.138, 5.94, 9.907], [0.91, 1.762, 11.788], [8.544, 4.627, 5.304], [2.684, 8.81, 9.966], [0.797, 4.043, 5.328], [5.565, 2.746, 15.299], [3.434, 2.932, 5.62], [6.659, 10.007, 9.915], [5.918, 7.465, 7.097], [4.088, 4.281, 7.719], [10.306, 6.548, 5.326], [7.545, 1.022, 14.244], [8.363, 1.619, 7.67], [0.286, 5.98, 8.464], [9.52, 3.607, 10.917], [2.669, 10.062, 6.17], [0.463, 2.668, 16.065], [9.507, 0.617, 8.292], [7.537, 9.067, 8.925], [5.611, 6.534, 8.39], [2.092, 7.518, 6.156], [8.942, 9.605, 8.397], [4.738, 3.371, 6.522], [4.899, 1.287, 10.587], [9.844, 1.206, 9.762], [7.131, 2.637, 8.059], [1.788, 3.089, 7.582], [9.392, 5.971, 12.278], [5.706, 2.26, 7.293], [6.842, 6.506, 6.16], [8.943, 1.475, 12.27], [4.065, 7.9, 13.112], [9.981, 2.052, 11.122], [4.574, 6.605, 12.303], [5.554, 6.964, 11.026], [3.362, 3.255, 12.54], [3.327, 5.776, 11.603], [5.741, 10.018, 12.432], [1.53, 8.348, 10.882], [0.197, 7.956, 15.852], [9.089, 5.177, 10.887], [1.808, 2.898, 5.944], [3.081, 8.616, 6.804], [9.206, 7.966, 16.588], [2.054, 9.032, 23.692], [5.66, 2.927, 19.808], [5.554, 9.03, 23.688], [0.08, 1.669, 14.784], [0.369, 6.578, 19.559], [9.277, 7.962, 19.395], [3.805, 2.633, 23.254], [8.711, 0.024, 16.219], [3.745, 1.777, 19.51], [7.386, 2.976, 17.66], [2.027, 5.469, 20.131], [3.807, 4.102, 21.863], [7.306, 4.101, 21.872], [5.546, 4.405, 18.155], [2.063, 6.59, 23.636], [3.844, 5.356, 18.137], [0.304, 4.105, 21.875], [7.304, 2.628, 23.258], [6.945, 8.3, 18.242], [5.386, 0.208, 19.88], [9.054, 6.588, 23.643], [3.615, 6.618, 19.544], [0.394, 1.452, 19.509], [5.955, 8.351, 15.402], [2.099, 0.141, 20.018], [4.074, 8.341, 18.428], [2.058, 3.781, 23.684], [7.308, 1.376, 21.672], [5.443, 9.757, 18.082], [3.812, 6.631, 21.678], [0.296, 1.379, 21.677], [9.162, 2.8, 19.644], [5.557, 5.22, 22.16], [0.302, 9.351, 21.878], [7.307, 6.629, 21.681], [7.613, 5.578, 18.004], [3.803, 9.351, 21.871], [9.052, 3.78, 23.692], [9.222, 4.136, 18.079], [3.973, 1.712, 16.043], [3.806, 7.882, 23.265], [2.12, 9.329, 18.313], [0.304, 7.884, 23.271], [9.054, 5.221, 22.168], [2.001, 2.631, 19.585], [5.555, 1.337, 23.624], [7.304, 7.881, 23.268], [3.803, 1.376, 21.672], [8.994, 0.231, 19.979], [7.306, 9.348, 21.874], [5.556, 6.587, 23.637], [8.901, 9.572, 18.103], [0.303, 2.633, 23.262], [4.343, 2.764, 17.749], [5.555, 10.464, 22.155], [0.306, 6.632, 21.686], [9.052, 9.032, 23.696], [2.053, 10.468, 22.161], [5.552, 3.779, 23.684], [7.573, 6.795, 19.594], [1.324, 7.943, 17.023], [7.254, 0.411, 18.143], [9.064, 5.44, 20.075], [2.052, 1.341, 23.628], [9.052, 10.468, 22.162], [7.366, 1.818, 19.604], [2.057, 5.221, 22.162], [5.49, 0.27, 16.272], [9.05, 1.338, 23.635], [7.89, 5.884, 14.909], [5.654, 5.827, 19.899], [0.462, 9.353, 15.054], [7.162, 1.415, 16.261], [9.488, 10.478, 14.34], [9.65, 5.063, 14.247], [4.883, 9.446, 14.15], [6.456, 2.502, 12.24], [9.941, 3.953, 15.972], [0.753, 4.075, 13.498], [0.314, 10.282, 18.174], [1.905, 7.919, 19.673], [9.467, 9.116, 12.833], [6.32, 4.578, 14.616], [2.089, 2.702, 15.717], [1.753, 2.508, 13.444], [3.472, 0.388, 17.797], [7.169, 7.055, 16.316], [8.087, 3.577, 13.832], [0.07, 2.331, 17.599], [5.767, 5.386, 16.317], [0.163, 5.435, 18.018], [5.331, 5.552, 13.253], [0.098, 7.677, 12.587]]}, "structure_after_r2SCAN": {"cell_angstrom": [10.5, 10.5, 29.0], "elements": "O Si O Si O O Si Si O Si O Si O O O O Si O O O O Si Si O O O Si O O O O O Si O O O O Si O O O O Si O O Si Si Si O O O Si O O Si O O O O O O Si Si O O O O O Si Si Si Si O O O O O Hf O Hf O Hf O O O O Hf O O O Hf O O O Hf Hf O O O O O Hf O O O Hf O O O O O Hf Hf Hf Hf Hf Hf O O Hf O O O O Hf Hf O Hf O O Hf O Hf O O O O Hf Hf Hf O O O O O Sc Zr Sc Zr O O O O O O Zr O Zr O Sc O O O O O Sc", "tags": "1100011110000011101010000110011010101000100101000000110010011111111111001212111211112212122112111112212212221221121221222122121222221111221212111111111111111111111111", "positions_angstrom": [[0.403, 6.575, 14.463], [5.834, 2.59, 10.739], [5.775, 4.204, 5.565], [0.482, 7.724, 6.208], [7.397, 4.171, 7.575], [2.614, 3.741, 10.002], [5.392, 10.254, 10.891], [7.793, 2.082, 13.038], [5.056, 3.984, 10.582], [7.151, 4.893, 6.128], [1.87, 5.605, 8.444], [2.647, 4.184, 8.454], [4.549, 8.046, 6.466], [10.038, 4.964, 7.44], [7.007, 2.532, 9.645], [7.56, 5.275, 10.331], [6.57, 6.498, 9.822], [0.224, 9.252, 5.664], [7.717, 7.633, 9.618], [6.677, 8.81, 7.579], [4.064, 9.366, 10.482], [1.114, 0.074, 6.116], [10.056, 5.0, 5.808], [2.691, 8.866, 8.369], [0.391, 0.531, 7.485], [3.598, 0.347, 14.351], [3.569, 4.196, 11.239], [0.072, 7.45, 7.784], [1.223, 1.496, 5.335], [10.144, 5.946, 9.899], [0.996, 1.648, 11.66], [8.544, 4.627, 5.304], [2.683, 8.818, 9.968], [0.797, 4.043, 5.328], [5.682, 2.683, 15.162], [3.434, 2.932, 5.62], [6.661, 10.013, 9.903], [5.918, 7.465, 7.097], [4.088, 4.281, 7.719], [10.306, 6.548, 5.326], [7.598, 0.874, 14.078], [8.363, 1.619, 7.67], [0.286, 5.98, 8.464], [9.575, 3.588, 10.868], [2.669, 10.062, 6.17], [0.596, 2.461, 15.899], [9.507, 0.617, 8.292], [7.537, 9.067, 8.925], [5.611, 6.534, 8.39], [2.092, 7.518, 6.156], [8.942, 9.605, 8.397], [4.738, 3.371, 6.522], [4.897, 1.277, 10.589], [9.865, 1.208, 9.729], [7.131, 2.637, 8.059], [1.788, 3.089, 7.582], [9.442, 5.9, 12.27], [5.706, 2.26, 7.293], [6.842, 6.506, 6.16], [9.021, 1.431, 12.193], [4.206, 7.848, 13.164], [10.061, 2.046, 11.069], [4.636, 6.573, 12.288], [5.576, 6.971, 11.001], [3.474, 3.212, 12.491], [3.361, 5.772, 11.602], [5.781, 9.995, 12.416], [1.541, 8.353, 10.899], [0.447, 7.799, 15.554], [9.118, 5.159, 10.876], [1.808, 2.898, 5.944], [3.081, 8.616, 6.804], [9.54, 7.82, 16.418], [2.282, 8.768, 23.5], [5.868, 2.69, 19.649], [5.782, 8.765, 23.496], [0.261, 1.432, 14.636], [0.583, 6.272, 19.387], [9.528, 7.696, 19.185], [4.033, 2.368, 23.062], [8.906, -0.198, 15.952], [3.993, 1.484, 19.346], [7.552, 2.781, 17.51], [2.262, 5.22, 19.946], [4.035, 3.838, 21.671], [7.534, 3.836, 21.68], [5.741, 4.2, 18.02], [2.291, 6.324, 23.444], [4.047, 5.161, 17.944], [0.532, 3.84, 21.683], [7.531, 2.363, 23.066], [7.21, 8.079, 18.108], [5.665, -0.022, 19.646], [9.281, 6.324, 23.451], [3.821, 6.407, 19.354], [0.606, 1.214, 19.329], [5.956, 8.312, 15.682], [2.342, -0.138, 19.822], [4.314, 8.156, 18.312], [2.286, 3.516, 23.492], [7.536, 1.111, 21.48], [5.688, 9.469, 17.69], [4.04, 6.366, 21.486], [0.524, 1.114, 21.485], [9.348, 2.515, 19.47], [5.785, 4.955, 21.968], [0.53, 9.086, 21.686], [7.535, 6.364, 21.489], [7.855, 5.394, 17.811], [4.03, 9.086, 21.679], [9.28, 3.515, 23.5], [9.404, 3.898, 17.936], [4.124, 1.642, 15.913], [4.033, 7.617, 23.073], [2.376, 9.137, 18.074], [0.532, 7.619, 23.08], [9.282, 4.956, 21.976], [2.229, 2.34, 19.402], [5.783, 1.072, 23.432], [7.532, 7.616, 23.076], [4.031, 1.111, 21.48], [9.181, -0.052, 19.775], [7.534, 9.083, 21.682], [5.783, 6.322, 23.446], [9.144, 9.338, 17.913], [0.53, 2.368, 23.07], [4.505, 2.583, 17.624], [5.783, 10.2, 21.963], [0.534, 6.366, 21.494], [9.28, 8.767, 23.504], [2.28, 10.203, 21.969], [5.779, 3.514, 23.493], [7.816, 6.574, 19.425], [1.722, 8.028, 16.514], [7.461, 0.175, 17.868], [9.274, 5.163, 19.879], [2.28, 1.076, 23.437], [9.28, 10.203, 21.97], [7.524, 1.519, 19.419], [2.285, 4.956, 21.97], [5.663, 0.225, 15.992], [9.278, 1.073, 23.443], [7.997, 5.815, 14.74], [5.88, 5.577, 19.701], [0.524, 8.991, 14.387], [7.379, 1.276, 16.093], [9.528, 10.351, 14.051], [9.773, 4.915, 14.138], [4.995, 9.421, 14.171], [6.503, 2.503, 12.195], [10.02, 3.696, 15.82], [0.808, 3.859, 13.349], [0.539, 10.065, 17.978], [2.064, 7.63, 19.301], [9.252, 9.006, 12.583], [6.431, 4.492, 14.484], [2.22, 2.577, 15.561], [1.881, 2.348, 13.316], [3.726, 0.171, 17.561], [7.328, 6.863, 16.239], [8.183, 3.437, 13.8], [0.256, 2.101, 17.435], [5.948, 5.28, 16.209], [0.372, 5.182, 17.809], [5.413, 5.474, 13.153], [0.116, 7.714, 12.605]]}, "run_times": ["melt and quench of 2 cells with the learned potential PET-MAD, 64 runs (166 atoms): 2,042 to 5,586 s each on 4 vCPUs (AMD EPYC, Intel Xeon).", "r²SCAN relaxation, 128 runs (166 atoms): 121 to 901 s each on 16 vCPUs (AMD EPYC, Intel Xeon).", "HSE06 single point, 4 runs (166 atoms): 577 to 1,641 s each on 16 vCPUs (AMD EPYC, Intel Xeon)."]}